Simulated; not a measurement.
{"formula": "CuFeI2Br2", "space_group": "P1", "property": "electric field gradients and quadrupole couplings", "method": {"name": "r²SCAN+U+rVV10 (U = 2.5 eV on Fe)", "program": "dft", "known_error": "In our tests on 74 crystals, none a known magnet or with a U, 83 quadrupole couplings lay typically 10% from the measured ones, but small ones can be far off, and in four salts with nearly degenerate d orbitals Fe's Mössbauer splittings were mostly 1.6 to 3 times too large."}, "notes": ["The gradients are for atoms at rest. Vzz is the tensor's principal value of largest size. A coupling is the size of eQVzz/h, for the isotope's tabulated quadrupole moment Q (Stone, IAEA, INDC(NDS)-0833, 2021). A site's number counts its element's sites in the structure's order.", "Spin–orbit coupling is left out, which can move the gradients at and beside I. In our tests it moved some heavy elements' by next to nothing, and Bi's in Bi₂Se₃ by over half.", "The gradients are those of the magnetic state, whose order, uneven filling of the orbitals or slight distortion can give a site a gradient or an asymmetry that the structure's symmetry forbids. Where it makes a site's atoms differ, the largest is given. An NQR line leaves out the hyperfine field of that order, which would split it.", "The remaining notes are on the crystal's structure and ground state.", "r²SCAN binds monovalent Cu in halides too weakly against divalent Cu and the metal, by 0.3 to 0.5 eV for each Cu atom in our tests against measurement. So it makes the real CuCl, CuBr and CuI unstable, and halides with less Cu too stable.", "In our tests on five chlorides and bromides, the gap in r²SCAN with a U was up to 1.5 eV too narrow.", "r²SCAN+U+rVV10 can choose the wrong magnetic order, or give one to a crystal that really has none."], "caution": "Some of these results are doubtful; see the notes after them.", "values": {"sites": {"Cu": {"Vzz_1e21_V_per_m2": -1.07, "asymmetry": 0.13, "Vzz_axis": "at 53° to its shortest bond (to Br)", "isotope": "63Cu", "quadrupole_coupling_size_MHz": 5.68, "highest_NQR_line_MHz": 2.85}, "Fe": {"Vzz_1e21_V_per_m2": 1.51, "asymmetry": 0.17}, "I1": {"Vzz_1e21_V_per_m2": 30.5, "asymmetry": 0.97, "isotope": "127I", "quadrupole_coupling_size_MHz": 507, "highest_NQR_line_MHz": 135}, "I2": {"Vzz_1e21_V_per_m2": 29.2, "asymmetry": 0.9, "isotope": "127I", "quadrupole_coupling_size_MHz": 485, "highest_NQR_line_MHz": 130}, "Br1": {"Vzz_1e21_V_per_m2": -19.4, "asymmetry": 0.99, "isotope": "79Br", "quadrupole_coupling_size_MHz": 145, "highest_NQR_line_MHz": 83.4}, "Br2": {"Vzz_1e21_V_per_m2": 19.3, "asymmetry": 0.92, "isotope": "79Br", "quadrupole_coupling_size_MHz": 144, "highest_NQR_line_MHz": 81.6}}}, "structure": {"cell": {"a": 5.838, "b": 5.832, "c": 6.836, "alpha": 114.19, "beta": 114.25, "gamma": 90.28}, "sites": [["Cu", "1a", 0, 0, 0], ["Fe", "1a", 0.2287, 0.7586, 0.5], ["I", "1a", 0.3775, 0.3873, 0.248], ["I", "1a", 0.6162, 0.1379, 0.7495], ["Br", "1a", 0.1214, 0.6379, 0.7499], ["Br", "1a", 0.8781, 0.8746, 0.2491]], "relaxed_in": "r²SCAN+U+rVV10 (U = 2.5 eV on Fe)", "starting_structure": "a calculated one from the Open Quantum Materials Database"}, "ground_state": {"method": "r²SCAN+U+rVV10", "program": "dft", "energy_above_hull_meV_per_atom": 108, "magnetic_order": "antiferromagnetic"}, "notes_on_the_results": {"notes": ["By Löwdin's projections, Cu's d orbitals hold 9.82 electrons, and dxy + dx²−y² − (dxz + dyz)/2 − dz² is −0.03, with z along the axis of Vzz. These counts move charge from anions to cations, so they compare only between sites with like neighbours, and to about 0.03 electron. A positive imbalance makes Vzz more positive, but uneven p orbitals, which aren't counted, often outweigh it.", "Where the asymmetry is near 1, Vzz's sign and axis say little."]}, "run_times": {"this_property": ["r²SCAN+U+rVV10 single point with electric field gradients (12 atoms, 120 k-points, spin-polarised): 43 s on 16 vCPUs (AMD EPYC).", "r²SCAN+U+rVV10 single point (12 atoms, 120 k-points, spin-polarised): 2.1 min on 16 vCPUs (Intel Xeon).", "Together these used 45 vCPU-minutes."]}}